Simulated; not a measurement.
{"formula": "CaMn6Ge6", "space_group": "P6/mmm", "property": "magnetocrystalline anisotropy and orbital moments", "method": {"name": "r²SCAN with spin–orbit coupling, in the projected form, by second variation, summed by tetrahedra, without the spins' canting", "program": "dft", "known_error": "On 20 ferromagnetic metals in our tests, given their measured structures and orders, it had the measured easy direction for 16 and the anisotropy constant within a factor of two for 10, but another order can reverse its sign. r²SCAN has no unique form for spins that can tilt. On 60 random magnets with small cells, in the DFT code but with smearing, older PAW data and coarser k-meshes, the spin–orbit part in its multicollinear form, which we trust less, differed from the projected form's by a median of 21%, and had the other sign for 6."}, "notes": ["These values belong to the calculated collinear order, which may well not be the real one, and another order would have others.", "The anisotropy field is 2K/M, the magnetic hardness is √(K/μ₀M²), and the bound on the energy product is for a coercivity as large as that field.", "The anisotropy is for 0 K, and includes the dipolar energy. We haven't tested the orbital moments against measurements.", "An element's sites are numbered as they come in the structure.", "The remaining notes are on the crystal's structure and ground state.", "r²SCAN can give a metal moments that are too large, or that the real one lacks, and can choose the wrong order."], "caution": "The crystal's structure or ground state is in some doubt; see the notes after the results.", "values": {"anisotropy_constant_MJ_per_m3": 0.15, "anisotropy_energy_meV_per_magnetic_atom": 0.03, "easy_axis": "c", "direction_is_clear_of_the_k_point_error": true, "anisotropy_field_T": 0.46, "magnetic_hardness_parameter": 0.52, "bound_on_the_energy_product_kJ_per_m3": 140, "spin_magnetisation_T": 0.84, "orbital_moments_μB": {"spins along c": {"Mn": 0.022}, "spins along a": {"Mn": 0.019}}}, "structure": {"cell": {"a": 5.194, "c": 8.162}, "sites": [["Ca", "1a", 0, 0, 0], ["Mn", "6i", 0.5, 0, 0.2525], ["Ge", "2c", "1/3", "2/3", 0], ["Ge", "2d", "1/3", "2/3", 0.5], ["Ge", "2e", 0, 0, 0.3431]], "relaxed_in": "r²SCAN", "starting_structure": "a calculated one, made by putting other elements into a structure from the Materials Project or the Crystallography Open Database and relaxing it with the learned potential PET-OMat"}, "ground_state": {"method": "r²SCAN", "program": "dft", "energy_above_hull_meV_per_atom": 88, "magnetic_order": "ferromagnetic", "kind_of_order_is_decided_in_this_method": false}, "notes_on_the_results": {"notes": ["Spin–orbit coupling is added to the collinear state by second variation. In r²SCAN the spin moments within atomic spheres are Ca −0.11, Mn 2.52, Ge1 −0.16, Ge2 −0.15, Ge3 −0.16 μB.", "The easy axis is c. Spins at right angles to it, along a, cost 0.0302 meV per magnetic atom more, so K = 0.152 MJ/m³, to within about 0.011 from the k-points and how they are summed.", "In meV per magnetic atom, the energy along a less that along c is made of +0.083 from spin–orbit coupling in second variation with smearing, −0.005 from removing the smearing and −0.048 from the dipolar fields between the atoms (without a sample's shape). Half the change in each element's spin–orbit energy is Ca −0.002, Mn +0.141, Ge −0.057. That splits what two elements cause together equally between them, and would add up to the first part if second order were exact.", "Orbital moments are means over a site's atoms, projected on orthogonalised (Löwdin) atomic orbitals, in second variation, and positive where parallel to the atom's spin.", "The dipolar part is summed over the spin density of the run without spin–orbit coupling. It leaves out each atom's field on itself, taking an atom to be all the points that lie nearest to it. With touching spheres as the atoms, it would be −0.046 meV per magnetic atom, in place of −0.048.", "In its projected form, r²SCAN sees the spin density only along the direction that is being tested, so a tilt of the spins away from that direction has no exchange field. Symmetry lets the spins cant when they lie along some of these directions. The projected form leaves out the energy of that canting, which can exceed the whole anisotropy, and reverse its sign.", "The finest k-mesh has 1,960 points. The directions' energies are summed on it by tetrahedra, which have no smearing but converge more slowly with the k-mesh. The density, the spin and orbital moments and the elements' shares have a Gaussian smearing of 0.1 eV. The PAW data and the cutoff, of 528 eV, are the defaults of the DFT code.", "The remaining notes are on the crystal's structure and ground state.", "Another structure of this formula, one from Alexandria in space group Immm, lies 16 meV per atom below the crystal.", "The magnetic order is undecided, since the lowest states are too close to rank with confidence."]}, "run_times": {"this_property": ["r²SCAN single point (13 atoms, 245 k-points, spin-polarised): 58 s on 4 vCPUs (Intel Xeon).", "NumPy and SciPy, dipolar sum over the spin density: 19 s on 4 vCPUs (Intel Xeon).", "r²SCAN single point with force-theorem magnetic anisotropy, continued from the converged state (13 atoms, 245 k-points, 1,960-point k-mesh for the non-self-consistent bands, spin-polarised): 9.9 min on 4 vCPUs (Intel Xeon).", "Together these used 45 vCPU-minutes."]}}